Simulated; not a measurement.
{"formula": "Ac3ScRh2O9", "space_group": "P-3m1", "property": "relaxed structure and formation energy", "method": {"name": "r²SCAN", "program": "dft", "known_error": "On oxides and halides in our tests, it missed measured formation enthalpies by 0.07 eV per atom and volumes by 1% on average."}, "notes": ["A learned potential took the relaxation's first steps, and DFT finished it. No distortion of lower symmetry was looked for, except any that an order of spins or orbitals brings, so the crystal may be unstable against one.", "The values with spin–orbit coupling rest on a further run, with no atom moved. All the others leave it out.", "The hull is built from a list of measured and predicted phases of these elements, in the same method. Most of those were relaxed by a learned potential and then loosely by DFT, which in a few left the potential's cell as it was.", "In our tests the cohesive energies of 22 transition metals missed by 0.4 eV per atom on average, and a compound carries its elements' errors in proportion.", "A label such as Ac1 counts that element's sites, in the structure's order.", "Our list of phases has no other structure of this formula, so none was compared.", "Actinium has no stable isotope, so this crystal is radioactive.", "In our tests on compounds of Rh, Ir, Pd, Pt or Au with oxygen or a halogen, the gap in r²SCAN was typically 30 to 50% narrower than HSE06's, which may itself be too wide."], "structure": {"cell": {"a": 5.697, "c": 7.002}, "sites": [["Sc", "1a", 0, 0, 0], ["Rh", "2d", "1/3", "2/3", 0.3298], ["Ac", "1b", 0, 0, 0.5], ["Ac", "2d", "1/3", "2/3", 0.8191], ["O", "3f", 0.5, 0, 0.5], ["O", "6i", 0.1677, 0.8323, 0.1692]], "relaxed_in": "r²SCAN", "before_relaxation": {"source": "a calculated one from the Alexandria database", "space_group": "P-3m1", "cell": {"a": 5.742, "c": 7.063}, "sites": [["Sc", "1a", 0, 0, 0], ["Rh", "2d", "1/3", "2/3", 0.3289], ["Ac", "1b", 0, 0, 0.5], ["Ac", "2d", "1/3", "2/3", 0.8159], ["O", "3f", 0.5, 0, 0.5], ["O", "6i", 0.1669, 0.8331, 0.1695]]}}, "values": {"formation_energy_eV_per_atom": -2.813, "energy_above_hull_meV_per_atom": 32, "cohesive_energy_eV_per_atom": 6.22, "band_gap_eV": 1.43, "gap_is_direct": true, "least_direct_gap_eV": 1.43, "density_g_per_cm3": 9.08, "volume_Å3_per_atom": 13.12, "magnetic_order": "none", "formation_energy_with_spin_orbit_eV_per_atom": -2.809, "band_gap_with_spin_orbit_eV": 1.41, "least_direct_gap_with_spin_orbit_eV": 1.41, "dimensions_of_bonding": 3, "is_polar": false, "nearest_neighbours_Å": {"Rh–O": 1.98, "Sc–O": 2.03, "Ac–O": 2.77}, "neighbours": {"Sc": "6 O at 2.03 Å [ScO₆ octahedron]", "Rh": "6 O (3 at 1.98 and 3 at 2.03 Å) [RhO₆ octahedron]", "Ac1": "12 O at 2.85 Å [AcO₁₂ cuboctahedron]", "Ac2": "12 O (3 at 2.77, 6 at 2.85 and 3 at 2.95 Å) [AcO₁₂ cuboctahedron]", "O1": "2 Rh at 2.03 Å (180° apart) and 4 Ac (2 at 2.77 and 2 at 2.85 Å)", "O2": "1 Rh at 1.98 Å, 1 Sc at 2.03 Å (Rh–O–Sc 179°) and 4 Ac (3 at 2.85 and 1 at 2.95 Å)"}, "shortest_distances_of_other_pairs_Å": {"Rh–Ac": 3.43, "Sc–Ac": 3.5, "Ac–Ac": 3.98}, "lowest_mixture_of_other_formulas": [{"formula": "AcRhO3", "space_group": "Pnma", "share_of_atoms": 0.667, "formation_energy_eV_per_atom": -2.356, "structure_is_by_analogy": true}, {"formula": "AcScO3", "space_group": "Pnma", "share_of_atoms": 0.333, "formation_energy_eV_per_atom": -3.823, "structure_is_by_analogy": true}], "energy_above_that_mixture_meV_per_atom": 32}, "notes_on_the_results": {"notes": ["Through its 6 O, Sc shares faces with 8 Ac, and corners with 6 Rh. Through its 6 O, Rh shares faces with 8 Ac, and corners with 3 Sc and 3 Rh (Rh–O–Rh 180°). Through its 12 O, Ac1 shares faces with 2 Sc, 6 Rh and 6 Ac, and corners with 12 Ac. Through its 12 O, Ac2 shares faces with 3 Sc, 5 Rh and 6 Ac, and corners with 12 Ac.", "The formation energy is relative to hcp Sc (ferromagnetic in r²SCAN, unlike the real metal; the moments lower that metal by about 40 meV per Sc atom), fcc Rh, fcc Ac and O₂ molecules.", "No moments survive from a start with parallel spins.", "The band gap is direct, at Γ. The valence bands are as high at a point near k = (0.08, 0.08, 0), to within 0.01 eV. Here k is in the reciprocal axes of the conventional cell."]}, "run_times": {"relaxation_and_ground_state": ["The learned potential PET-MAD, first guess at the structure, which DFT may not use (15 atoms): 14 s on 4 vCPUs (AMD EPYC).", "r²SCAN single point, 3 runs (15 atoms): from 9 s (36 k-points) to 49 s (4×4×4 k-mesh, spin-polarised) on 4 vCPUs (Intel Xeon), summing to 76 s.", "r²SCAN relaxation (15 atoms, 4×4×4 k-mesh, 6 steps): 50 s on 4 vCPUs (Intel Xeon).", "r²SCAN single point with band energies, 2 runs (15 atoms, 4×4×4 k-mesh): 17 s (bands at 14 k-points) and 23 s (bands at 39 k-points) on 4 vCPUs (Intel Xeon).", "r²SCAN+SOC single point with band energies (15 atoms, 36 k-points, bands at 10 k-points): 32 s on 16 vCPUs (Intel Xeon).", "Together these used 21 vCPU-minutes."]}}